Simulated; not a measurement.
{"material": "amorphous ZrO₂", "defect": "Ba in place of Zr", "method": "These results are calculated by density functional theory, in the hybrid HSE06 unless a key names another functional. The film is modelled by 6 periodic cells, with no surface, which were chosen from 12 for a low energy and a wide gap. First the learned potential PET-MAD-S 1.6 quenched them from the melt at about 70 K/ps, with springs to keep hot anions from pairing. r²SCAN then aged each by keeping whichever of over 100 local disturbances lowered it, and r²SCAN+rVV10 relaxed it to zero stress. Plain r²SCAN then relaxed its atoms once more. Each site is a random Zr atom of a cell. The film only relaxes about the defect, and isn't melted or annealed with it, so an impurity that was there during growth may be bonded otherwise. Our plane-wave PAW DFT code relaxed each charge at fixed volume and spin, first in r²SCAN (500 eV) from distorted starts and from the neighbouring charges' structures, and then in HSE06 (450 eV) from the best of those, at Γ. Spin–orbit coupling and zero-point motion are left out. Charged cells have Kumagai and Oba's correction, and vertical levels that of Gake et al., both in our own code, with the film's dielectric constants from perturbation theory in r²SCAN, at Γ in one to three of its cells.", "known_error": "In our tests, mostly on vacancies, H and main-group guests in oxides and nitrides, a site's thermodynamic level in HSE06 moved by 0.05 eV in VASP at the same structures (root mean square), by 0.2 in a cell four times as large, and by 0.2 with 60% more starts, which moved a mean of six sites by 0.1. Most hardly moved, and a few by 1 eV or more. Those starts moved HSE06's vertical levels by 0.4 eV, and formation energies in both HSE06 and r²SCAN by 0.2, apart from two sites in Si₃N₄. Where we compared them, HSE06's gaps of such cells lay from about 1.5 eV under measured ones (SiO₂ and AlN) to about 1 over (Nb₂O₅), so whether a level near an edge is in a real film's gap isn't settled.", "check_against_measurements": "In HSE06, eleven vertical levels in amorphous oxides were 0.9 eV from measured absorption, photoemission and detrapping energies (root mean square), which misses our bar of 0.6, though an absorption also has the attraction that these leave out. The error in a change was 1.2 eV, against 2.1 for predicting none. HSE06's thermodynamic levels in two silicate glasses failed against redox potentials in melts: under 80% of pairs were in order, and changes were worse than predicting none. A melt compensates each charge and these cells don't, and the errors follow the defect's charge, by about 1 eV for each unit.", "definitions": "A level is the Fermi level at which two relaxed charges are equal in energy, whatever barrier lies between them. A vertical level keeps the atoms of its first charge, and has no attraction between electron and hole. Each method's edges are its own highest filled and lowest empty levels of the same cell with nothing added. They can be tail states, and they and the film's own traps can lie on the miscoordinated atoms that a fast quench leaves. U is the level at which a charge gains an electron less that at which it loses one. It is given only at sites where every carrier is on or beside the defect, and the spin on the Ba changes in both steps with no bond between anions made or broken, so its mean needn't be the difference of the mean levels. A carrier counts as spread if under about half of it lies in a sphere of 15 atoms' volume. So small a cell can't hold a shallow, hydrogen-like state. A state with no unpaired electron is spin-restricted. Each method has its own state of each charge, which is the lowest that it found, except that one with a spread carrier has to be 0.7 eV lower to count, and one with a carrier trapped elsewhere 0.5 eV. Charges that weren't tried can be lower, as the film itself can trap further carriers. A bond is any contact within 0.45 Å of the covalent radii's sum that no third atom bridges at over 80°. Formation energies have the Fermi level at the method's own valence edge, and exchange atoms with bcc Ba and ω-Zr. They leave out what the glass itself gained, where undoing the defect shows a gain. If the Ba held all the change, its formal valence would be the charge plus 4. An atom's spin or share is that in its Voronoi cell.", "charges_tried": ["0", "−1", "−2"], "site": "5 of 6", "place_angstrom": [2.85, 6.77, 3.14], "bonds_of_the_Zr_that_was_there_in_r2scan": "O at 2.08, O at 2.11, O at 2.14, O at 2.15, O at 2.16, O at 2.23, O at 2.27 Å", "the_host_cells_atoms_by_number_of_bonds_in_r2scan": {"O": {"2": 2, "3": 42, "4": 27, "5": 1}, "Zr": {"5": 1, "6": 13, "7": 16, "8": 6}}, "structure_before_relaxing_made_from_the_r2scan_host": {"lattice_angstrom": [[11.204, 0.225, 0.148], [0.222, 10.818, -0.21], [0.147, -0.21, 11.094]], "positions_angstrom": {"O1": [10.89, 10.2, 6.5], "O2": [0.36, 4.47, 8.98], "O3": [2.7, 1.7, 4.26], "O4": [1.97, 10.28, 7.81], "O5": [10.08, 2.82, 10.54], "O6": [5.48, 2.83, 4.78], "O7": [5.04, 0.45, 3.21], "O8": [6.17, 8.89, 4.09], "O9": [1.92, 9.09, 10.5], "O10": [4.14, 3.15, 9.76], "O11": [0.84, 1.11, 2.37], "O12": [7.77, 1.85, 2.73], "O13": [2.63, 1.55, 0.39], "O14": [1.19, 3.8, 0.32], "O15": [4.67, 7.08, 9.78], "O16": [3.24, 2.9, 6.46], "O17": [1.28, 7.68, 4.29], "O18": [2.52, 5.21, 7.84], "O19": [7.47, 0.06, 6.06], "O20": [2.7, 5.44, 1.47], "O21": [10.28, 1.81, 4.56], "O22": [6.87, 7.38, 0.7], "O23": [0.3, 4.13, 6.04], "O24": [10.19, 2.56, 7.76], "O25": [10.8, 9.93, 1.43], "O26": [4.38, 7.54, 1.71], "O27": [7.12, 6.85, 3.22], "O28": [11.03, 7.25, 10.78], "O29": [4.79, 0.23, 5.97], "O30": [9.69, 4.94, 4.52], "O31": [9.7, 10.87, 9.05], "O32": [9.7, 5.46, 0.85], "O33": [10.07, 2.91, 2.05], "O34": [9.14, 7.84, 1.9], "O35": [2.51, 10.11, 5.38], "O36": [2.15, 5.13, 4.26], "O37": [9.0, 8.88, 10.55], "O38": [9.23, 0.97, 0.76], "O39": [6.36, 2.26, 7.9], "O40": [8.51, 8.19, 6.68], "O41": [6.8, 10.05, 9.03], "O42": [8.43, 10.26, 3.4], "O43": [9.81, 7.74, 4.38], "O44": [4.18, 0.34, 8.48], "O45": [7.2, 5.64, 5.64], "O46": [0.42, 6.78, 6.59], "O47": [3.89, 7.79, 4.62], "O48": [4.35, 9.53, 10.66], "O49": [1.83, 1.82, 8.64], "O50": [10.95, 10.18, 3.94], "O51": [1.6, 7.66, 1.62], "O52": [2.91, 10.03, 2.82], "O53": [8.48, 4.42, 7.31], "O54": [7.82, 2.66, 5.45], "O55": [4.72, 5.53, 3.45], "O56": [4.66, 5.13, 5.95], "O57": [5.74, 7.42, 6.9], "O58": [7.32, 7.23, 9.29], "O59": [0.99, 1.46, 6.32], "O60": [2.79, 7.69, 7.61], "O61": [0.53, 0.34, 10.2], "O62": [7.14, 1.96, 10.75], "O63": [0.31, 8.46, 8.47], "O64": [6.81, 9.99, 0.74], "O65": [9.6, 6.25, 8.82], "O66": [7.54, 4.67, 2.09], "O67": [2.15, 6.25, 10.26], "O68": [5.98, 4.94, 8.21], "O69": [3.77, 3.03, 2.38], "O70": [11.19, 6.23, 2.79], "O71": [7.97, 4.44, 10.28], "O72": [5.27, 4.54, 0.44], "Zr73": [6.42, 3.89, 6.37], "Zr74": [3.07, 7.94, 0.08], "Zr75": [6.74, 1.24, 4.27], "Zr76": [5.82, 5.89, 1.76], "Zr77": [6.13, 8.51, 10.31], "Zr78": [9.62, 4.12, 9.04], "Zr79": [8.42, 3.24, 0.89], "Zr80": [3.2, 1.03, 2.34], "Zr81": [0.26, 2.06, 0.53], "Zr82": [7.96, 0.06, 10.62], "Zr83": [11.11, 0.8, 8.26], "Zr84": [11.08, 8.49, 2.81], "Zr85": [0.84, 6.49, 8.65], "Zr86": [8.92, 6.85, 10.73], "Zr87": [10.99, 9.47, 10.43], "Zr88": [6.07, 3.49, 9.68], "Zr89": [9.68, 0.8, 2.75], "Zr90": [4.27, 6.28, 7.85], "Zr91": [3.67, 3.69, 4.51], "Zr92": [6.09, 0.3, 7.6], "Zr93": [0.67, 5.75, 0.69], "Zr94": [7.34, 8.83, 2.36], "Zr95": [0.93, 0.61, 4.47], "Zr96": [1.55, 3.49, 7.53], "Zr97": [9.26, 9.5, 5.44], "Zr98": [7.84, 6.55, 7.5], "Zr99": [3.29, 3.73, 0.51], "Zr100": [2.96, 0.88, 6.88], "Zr101": [2.69, -0.08, 9.9], "Zr102": [9.7, 3.31, 5.79], "Zr103": [1.42, 8.63, 6.53], "Zr104": [9.01, 5.92, 2.86], "Zr105": [5.75, 6.85, 4.9], "Zr106": [4.32, 9.78, 4.24], "Zr107": [0.25, 5.83, 4.84], "Ba108": [2.85, 6.77, 3.14]}}, "gap_in_hse06_ev": 5.26, "gap_in_r2scan_ev": 4.09, "levels": [{"charges": "0/−1", "above_valence_edge_in_hse06_ev": 2.0, "below_conduction_edge_in_hse06_ev": 3.26, "above_valence_edge_in_r2scan_ev": 0.96, "notes_on_hse06": ["Here the spin changes on the atoms beside the Ba, and hardly on the Ba itself."]}, {"charges": "−1/−2", "above_valence_edge_in_hse06_ev": 1.33, "below_conduction_edge_in_hse06_ev": 3.93, "above_valence_edge_in_r2scan_ev": 0.61, "notes_on_hse06": ["Here the spin changes on the atoms beside the Ba, and hardly on the Ba itself."]}, {"charges": "0/−2", "above_valence_edge_in_hse06_ev": 1.66, "below_conduction_edge_in_hse06_ev": 3.59, "above_valence_edge_in_r2scan_ev": 0.78}], "vertical_levels": [{"from_charge": "−1", "to_charge": "−2", "above_valence_edge_in_hse06_ev": 3.06, "below_conduction_edge_in_hse06_ev": 2.2}, {"from_charge": "−2", "to_charge": "−1", "above_valence_edge_in_hse06_ev": 0.26, "below_conduction_edge_in_hse06_ev": 5.0}], "states_in_hse06": [{"charge": "0", "unpaired_electrons": 0, "carriers": "on or beside the defect", "lowest_of_the_charges_tried_at_fermi_levels": "below 1.66 eV", "formation_energy_in_r2scan_ev": 7.82, "bonds_of_the_added_Ba": "O at 2.47, O at 2.49, O at 2.49, O at 2.50, O at 2.57, O at 2.64, O at 2.88, O at 2.96, O at 3.05 Å", "new_bonds_between_anions": ["O17–O43 at 1.45 Å"], "other_minima": [{"uncorrected_energy_over_this_in_hse06_ev": 0.99, "unpaired_electrons": 2, "carriers": "some trapped elsewhere in the film"}], "unpaired_electrons_tried_in_either_method": [0, 2], "starts": {"HSE06": 3, "r²SCAN": 19}, "largest_force_ev_per_angstrom": 0.023, "relaxed_positions_of_atoms_that_moved_over_0.15_angstrom": {"O1": [10.88, 10.41, 6.47], "O8": [6.09, 8.81, 3.89], "O9": [1.95, 9.05, 10.33], "O14": [1.23, 3.81, 0.47], "O15": [4.68, 7.03, 9.58], "O17": [0.84, 7.95, 4.42], "O20": [2.89, 5.61, 1.01], "O22": [7.21, 7.28, 0.67], "O23": [0.07, 4.17, 6.24], "O24": [9.98, 2.5, 7.72], "O25": [10.78, 10.09, 1.33], "O26": [4.82, 7.61, 1.13], "O27": [7.29, 6.8, 3.18], "O28": [11.04, 7.29, 10.63], "O32": [9.8, 5.58, 0.73], "O34": [9.28, 7.9, 2.21], "O36": [2.04, 4.83, 4.44], "O38": [9.01, 1.02, 0.8], "O40": [8.61, 8.1, 6.27], "O43": [10.62, 7.94, 4.68], "O46": [0.63, 6.74, 6.52], "O47": [4.05, 7.91, 5.06], "O50": [10.86, 10.29, 3.84], "O51": [1.45, 7.75, 1.3], "O55": [4.98, 5.55, 3.36], "O57": [5.93, 7.35, 6.87], "O63": [0.23, 8.44, 8.33], "O65": [9.65, 6.23, 8.66], "O66": [7.67, 4.61, 1.96], "O67": [2.09, 6.26, 10.06], "O68": [5.85, 4.87, 8.19], "O72": [5.38, 4.4, 0.46], "Zr74": [3.09, 7.83, -0.11], "Zr76": [5.97, 5.85, 1.66], "Zr77": [6.09, 8.31, 10.41], "Zr79": [8.4, 3.12, 0.74], "Zr84": [11.13, 8.63, 2.6], "Zr86": [9.01, 6.86, 10.53], "Zr90": [4.25, 6.35, 7.67], "Zr93": [0.73, 5.82, 0.57], "Zr95": [0.82, 0.67, 4.56], "Zr97": [9.27, 9.74, 5.45], "Zr102": [9.55, 3.35, 5.79], "Zr104": [9.12, 5.83, 2.68], "Zr107": [0.29, 5.66, 4.87]}}, {"charge": "−1", "unpaired_electrons": 1, "carriers": "on or beside the defect", "formation_energy_in_r2scan_ev": 8.78, "correction_included_in_hse06_ev": 0.02, "bonds_of_the_added_Ba": "O at 2.47, O at 2.50, O at 2.50, O at 2.50, O at 2.52, O at 2.57, O at 2.85, O at 2.98, O at 3.09 Å", "atoms_with_most_spin": [{"atom": "O17", "spin": 0.5, "from_the_added_atom_angstrom": 2.5, "bonds": "Zr at 2.21, Zr at 2.29, Zr at 2.33, Ba at 2.52 Å"}, {"atom": "O43", "spin": 0.48, "from_the_added_atom_angstrom": 4.3, "bonds": "Zr at 2.19, Zr at 2.21, Zr at 2.33, Zr at 2.78 Å"}], "other_minima": [{"uncorrected_energy_over_this_in_hse06_ev": 0.16, "unpaired_electrons": 1, "carriers": "some trapped elsewhere in the film"}, {"uncorrected_energy_over_this_in_hse06_ev": 0.66, "unpaired_electrons": 1}], "unpaired_electrons_tried_in_either_method": [1], "starts": {"HSE06": 3, "r²SCAN": 11}, "largest_force_ev_per_angstrom": 0.029, "relaxed_positions_of_atoms_that_moved_over_0.15_angstrom": {"O1": [10.87, 10.36, 6.49], "O8": [6.14, 8.83, 3.89], "O14": [1.24, 3.8, 0.48], "O15": [4.65, 7.04, 9.57], "O17": [1.0, 7.88, 4.42], "O20": [2.89, 5.61, 0.97], "O22": [7.16, 7.27, 0.69], "O23": [0.05, 4.23, 6.27], "O24": [10.04, 2.5, 7.75], "O26": [4.8, 7.59, 1.13], "O27": [7.34, 6.82, 3.21], "O32": [9.81, 5.53, 0.73], "O34": [9.3, 7.86, 1.97], "O36": [2.02, 4.86, 4.49], "O38": [9.0, 0.97, 0.82], "O40": [8.56, 8.16, 6.54], "O43": [10.08, 7.8, 4.46], "O47": [4.09, 7.92, 5.02], "O51": [1.43, 7.73, 1.33], "O52": [3.04, 9.93, 2.8], "O55": [5.03, 5.56, 3.39], "O57": [5.9, 7.34, 6.9], "O66": [7.7, 4.61, 1.99], "O67": [2.07, 6.3, 10.04], "O71": [8.0, 4.3, 10.24], "O72": [5.39, 4.39, 0.48], "Zr74": [3.06, 7.83, -0.09], "Zr76": [6.0, 5.83, 1.68], "Zr77": [6.06, 8.3, 10.44], "Zr79": [8.4, 3.09, 0.79], "Zr85": [0.72, 6.45, 8.54], "Zr90": [4.22, 6.34, 7.67], "Zr93": [0.73, 5.82, 0.56], "Zr104": [9.15, 5.85, 2.7]}}, {"charge": "−2", "unpaired_electrons": 0, "lowest_of_the_charges_tried_at_fermi_levels": "above 1.66 eV", "formation_energy_in_r2scan_ev": 9.39, "correction_included_in_hse06_ev": 0.15, "bonds_of_the_added_Ba": "O at 2.47, O at 2.48, O at 2.50, O at 2.51, O at 2.52, O at 2.59, O at 2.81, O at 3.01, O at 3.07 Å", "unpaired_electrons_tried_in_either_method": [0], "starts": {"HSE06": 2, "r²SCAN": 9}, "largest_force_ev_per_angstrom": 0.013, "relaxed_positions_of_atoms_that_moved_over_0.15_angstrom": {"O8": [6.19, 8.86, 3.93], "O14": [1.23, 3.81, 0.49], "O15": [4.62, 7.05, 9.57], "O17": [1.07, 7.84, 4.47], "O20": [2.89, 5.61, 0.97], "O22": [7.13, 7.28, 0.7], "O23": [0.09, 4.23, 6.26], "O26": [4.77, 7.6, 1.13], "O27": [7.28, 6.84, 3.18], "O32": [9.82, 5.53, 0.78], "O34": [9.29, 7.86, 1.84], "O36": [2.03, 4.87, 4.49], "O38": [9.04, 0.95, 0.81], "O43": [9.71, 7.8, 4.28], "O47": [4.13, 7.94, 5.03], "O51": [1.41, 7.72, 1.34], "O52": [3.09, 9.93, 2.77], "O55": [5.04, 5.54, 3.41], "O57": [5.89, 7.33, 6.92], "O66": [7.7, 4.64, 2.03], "O67": [2.06, 6.3, 10.04], "O72": [5.4, 4.38, 0.49], "Zr74": [3.05, 7.83, -0.08], "Zr76": [5.99, 5.83, 1.7], "Zr77": [6.05, 8.31, 10.45], "Zr85": [0.7, 6.47, 8.55], "Zr90": [4.21, 6.34, 7.68], "Zr104": [9.14, 5.94, 2.78]}}]}